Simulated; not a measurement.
{"formula": "Cu3N", "space_group": "Pm-3m", "property": "the optical frequencies, with the atoms that move in each", "method": {"name": "lattice dynamics at Γ, starting from the crystal as relaxed in rVV10", "program": "VASP 6.6.1", "run_in": "rVV10", "as_run": ["VASP calculated the vibrations at Γ from displacements in rVV10, for the relaxed crystal."], "in_general": "The harmonic frequencies at the zone centre of the primitive cell are calculated in the ground state's own method and magnetic order, for a metal or an insulator. They leave out the longitudinal shift, anharmonicity and the rest of the zone, so they can't show that a crystal is stable. Against 15 or more crystals' measurements, r²SCAN's and HSE06's highest frequency was typically 2 or 3% off, more if soft. Our DFT code gives the force constants, or VASP the forces on displaced atoms, from which our own scripts take them. The scripts impose the crystal's symmetry and the acoustic sum rule, and find the modes."}, "notes": ["VASP calculated the vibrations at Γ from displacements in rVV10, for the relaxed crystal."], "values": {"lowest_optical_vibration_at_Γ_in_cm⁻¹": 78, "highest_vibration_at_Γ_without_the_longitudinal_shift_in_cm⁻¹": 611}, "structure": {"cell": {"a": 3.852}, "sites": [["Cu", "3c", 0, 0.5, 0.5], ["N", "1b", 0.5, 0.5, 0.5]], "relaxed_in": "rVV10", "starting_structure": "a measured one from the Crystallography Open Database"}, "notes_on_the_results": {"notes": ["Optical vibrations at Γ in cm⁻¹, each with the element that has the largest share of its kinetic energy: 78 (×3, 100% Cu), 136 (×3, 88% Cu), 611 (×3, 81% N). In a polar crystal these are the transverse frequencies.", "Each element's frequency in cm⁻¹, if one of its atoms moved in every primitive cell, all in step, with the other atoms held, as a root mean square over sites and directions: Cu 176 and N 551. That leaves out the forces between an atom and its own copies, the nearest 3.9 Å away, so an atom that moved alone could be far faster. The root mean square of all the frequencies at Γ, with the three acoustic ones as zero, is 315 cm⁻¹."]}, "run_times": {"this_calculation": ["VASP, rVV10 forces in one displaced cell for Γ phonons, 6 runs (4 atoms, 500 k-points): 30 to 55 s each on 16 vCPUs, summing to 4.2 min."]}}